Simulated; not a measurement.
{"formula": "ScGaS3", "space_group": "Pnma", "property": "electric field gradients and quadrupole couplings", "method": {"name": "r²SCAN", "program": "dft", "known_error": "In our tests on 74 crystals, 83 quadrupole couplings of various elements lay typically 10% from the measured ones, and within 25% four times in five, though small ones can be far off."}, "notes": ["The gradients are for atoms at rest. Vzz is the tensor's principal value of largest size. A coupling is the size of eQVzz/h, for the isotope's tabulated quadrupole moment Q (Stone, IAEA, INDC(NDS)-0833, 2021). A site's number counts its element's sites in the structure's order.", "The remaining notes are on the crystal's structure and ground state.", "The gap in r²SCAN is typically 20 to 30% too narrow, by our tests."], "caution": "Some of these results are doubtful; see the notes after them.", "values": {"sites": {"Sc": {"Vzz_1e21_V_per_m2": 1.37, "asymmetry": 0.2, "isotope": "45Sc", "quadrupole_coupling_size_MHz": 7.3, "highest_NQR_line_MHz": 1.56}, "Ga": {"Vzz_1e21_V_per_m2": 1.44, "asymmetry": 0.89, "Vzz_axis": "at 42° to its shortest bond (to S)", "isotope": "69Ga", "quadrupole_coupling_size_MHz": 5.94, "highest_NQR_line_MHz": 3.34}, "S1": {"Vzz_1e21_V_per_m2": 8.58, "asymmetry": 0.06, "isotope": "33S", "quadrupole_coupling_size_MHz": 14.4, "highest_NQR_line_MHz": 7.2}, "S2": {"Vzz_1e21_V_per_m2": 8.73, "asymmetry": 0.95, "isotope": "33S", "quadrupole_coupling_size_MHz": 14.7, "highest_NQR_line_MHz": 8.36}, "S3": {"Vzz_1e21_V_per_m2": 8.17, "asymmetry": 0.13, "isotope": "33S", "quadrupole_coupling_size_MHz": 13.7, "highest_NQR_line_MHz": 6.87}}}, "structure": {"cell": {"a": 10.079, "b": 3.709, "c": 12.347}, "sites": [["Sc", "4c", 0.103, 0.25, 0.1149], ["Ga", "4c", 0.2689, 0.25, 0.7997], ["S", "4c", 0.0817, 0.25, 0.9017], ["S", "4c", 0.0995, 0.25, 0.3269], ["S", "4c", 0.2278, 0.25, 0.6181]], "relaxed_in": "r²SCAN", "starting_structure": "a guess, made by putting other elements into another crystal's structure, and relaxing or resizing it with learned potentials"}, "ground_state": {"method": "r²SCAN", "program": "dft", "energy_above_hull_meV_per_atom": 3, "magnetic_order": "none"}, "notes_on_the_results": {"notes": ["By Löwdin's projections, Ga's p orbital along the axis of Vzz holds 0.55 electrons, and the two across it 0.57 each on average. These counts move charge from anions to cations, so they compare only between sites with like neighbours, and to about 0.03 electron. In our tests an imbalance of under 0.2 electron followed the gradient poorly.", "Where the asymmetry is near 1, Vzz's sign and axis say little."]}, "run_times": {"this_property": ["r²SCAN single point with electric field gradients (20 atoms, 80 k-points): 34 s on 4 vCPUs (AMD EPYC).", "r²SCAN single point (20 atoms, 80 k-points): 21 s on 4 vCPUs (AMD EPYC).", "Together these used 3.7 vCPU-minutes."]}}